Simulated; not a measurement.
{"formula": "Mg3Ga2Se6", "space_group": "R3", "property": "spin–orbit splittings at the band edges", "method": {"name": "r²SCAN with spin–orbit coupling", "program": "dft", "known_error": "In our tests on 11 semiconductors with no atom heavier than tellurium, r²SCAN's split-off energies were typically 5% under the measured ones (in Carrier and Wei, arXiv:cond-mat/0403409), while its gaps are usually too narrow, and its spin splittings have had only one test against measurement (Sakano et al., arXiv:1205.3005)."}, "notes": ["The bands, and so the gap, were made self-consistent with spin–orbit coupling, with no atom moved.", "Coordinates of k are in the reciprocal axes of the conventional cell.", "The remaining notes are on the crystal's structure and ground state.", "The gap in r²SCAN+rVV10 is typically 20 to 30% too narrow, by our tests."], "structure": {"cell": {"a": 7.1, "c": 19.692}, "sites": [["Mg", "9b", 0.0051, 0.3132, 0], ["Ga", "3a", 0, 0, 0.1685], ["Ga", "3a", 0, 0, 0.5043], ["Se", "3a", 0, 0, 0.2913], ["Se", "3a", 0, 0, 0.628], ["Se", "3a", 0, 0, 0.9449], ["Se", "9b", 0.0167, 0.3346, 0.1316]], "relaxed_in": "r²SCAN+rVV10", "starting_structure": "a calculated one, made by putting other elements into a structure from the Materials Project or the Crystallography Open Database and relaxing it with the learned potential PET-OMat"}, "values": {"r²SCAN_gap_without_the_coupling_eV": 1.86, "r²SCAN_gap_with_the_coupling_eV": 1.82, "valence_top_at": "near k = (0.19, −0.11, 0.01)", "conduction_bottom_at": "Γ", "valence_spin_splitting_meV": 28, "conduction_spin_splitting_meV": 0, "conduction_spin_splitting_coefficient_α_eV_Å": "under 0.05"}, "ground_state": {"method": "r²SCAN+rVV10", "program": "dft", "energy_above_hull_meV_per_atom": 55, "magnetic_order": "none"}, "notes_on_the_results": {"notes": ["Without the coupling, neither edge is a threefold level that lies clear of the other bands, so no split-off energy is given.", "Spins at the valence edge: the band's two branches lie 28 meV apart. The edge lies 0.173 Å⁻¹ from Γ, where time reversal makes them meet, and 16 meV higher than the band there. The mean of the two branches is higher at the edge too, and without the coupling the edge already lies 0.20 Å⁻¹ from Γ. So it has been moved by something besides the splitting, and no linear coefficient describes it. Close to Γ the band's branches part by 2αk, with α of 0.13 eV Å across [0 0 1] and next to nothing along it, which doesn't count as the edge's.", "Spins at the conduction edge: the band's two branches lie within 1 meV of each other. Near Γ they have no splitting that is linear in k, or one with a coefficient under 0.05 eV Å. The fit gives about 0.040, which is too small to be resolved here."]}, "run_times": {"this_property": ["r²SCAN single point, 2 runs (11 atoms): 15 s (50 k-points) and 32 s (162 k-points) on 4 vCPUs (AMD EPYC).", "r²SCAN single point with band energies, 2 runs (11 atoms, 50 k-points): 17 s (bands at 18 k-points) and 24 s (bands at 41 k-points) on 4 vCPUs (AMD EPYC).", "r²SCAN+SOC single point with band energies (11 atoms, 50 k-points, with a search for the band edges over many further k-points): 44 s on 16 vCPUs (AMD EPYC).", "Together these used 18 vCPU-minutes."]}}